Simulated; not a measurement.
{"formula": "YbCuSi", "space_group": "P6_3/mmc", "property": "magnetic ordering temperature, exchange couplings and magnons", "method": {"name": "r²SCAN linear response, with a classical Monte Carlo", "program": "The DFT code and UppASD 6.0.2"}, "notes": ["The spins are turned slightly, with all the electrons free to relax, and the energy is mapped on E = −Σ J e·e over pairs of unit vectors, so a positive J favours parallel spins.", "The response is on a k-mesh of 576 points, with 132 empty bands and a smearing of 0.1 eV.", "The Curie–Weiss temperature is much rougher than an ordering temperature, and can have the wrong sign where couplings compete.", "The remaining notes are on the crystal's structure and ground state.", "r²SCAN binds trivalent Yb too weakly, by about 0.6 eV for each Yb atom beyond its usual error, and divalent YbCl₂ by 0.4, in our tests against measurement. It also puts Yb's filled 4f levels too high, which narrows the gap of a compound of divalent Yb or closes it."], "caution": "Some of these results are doubtful; see the notes after them.", "values": {"neel_temperature_K": null}, "structure": {"cell": {"a": 4.059, "c": 7.824}, "sites": [["Yb", "2a", 0, 0, 0], ["Cu", "2c", "1/3", "2/3", 0.25], ["Si", "2d", "1/3", "2/3", 0.75]], "relaxed_in": "r²SCAN", "starting_structure": "a measured one from the Crystallography Open Database"}, "ground_state": {"method": "r²SCAN", "program": "dft", "energy_above_hull_meV_per_atom": 0, "magnetic_order": "antiferromagnetic", "kind_of_order_is_decided_in_this_method": false}, "notes_on_the_results": {"notes": ["Because of the f moments of Yb, none of the figures below is given as a value.", "In this calculation it is a metal. Its spins are Yb 0.47 μB, with what they induce around them. Spin–orbit coupling is left out, and the functional describes the f moments of Yb badly, so what follows may be far from the truth.", "The chief couplings in meV, each with the first atom's number of such neighbours and how their spins lie: Yb–Yb −0.20 (2 at 3.91 Å, half opposed), −0.18 (6 at 4.06 Å, parallel), −0.04 (12 at 5.64 Å, half opposed), −0.59 (2 at 7.82 Å, opposed), +0.03 (12 at 8.05 Å, half opposed), −0.07 (12 at 8.81 Å, opposed).", "All of one atom's couplings add up to: Yb +0.99 meV. In such a sum each counts as positive where it favours this order. The model fades them out between 7 and 14 Å, and each sum is of the faded ones, though the chief couplings are given whole. Couplings that aren't listed change these sums markedly. Pairs that the crystal's symmetry relates have different couplings in this order, which no Heisenberg model on a rigid lattice would give. The couplings are therefore averaged, and then add up to: Yb +1.07 meV. In the model, parallel spins lie 2.1 meV per spin above this order, with the structure held.", "Cooled in UppASD, the model ends in a spiral or canted state, 0.15 meV per spin below this order. That gain is 21.3% of the cooled state's energy. In that state the Yb–Yb pairs at 4.06 Å that are parallel in this order have a mean cosine of −0.50, and the Yb–Yb pairs at 8.81 Å that are opposed in this order have a mean cosine of +0.50. That is for the averaged couplings. With those that were calculated, a small turn lowers this order's energy markedly, so a canted state or another order may lie lower.", "In a classical Monte Carlo (UppASD) the cooled state orders at 1.7 K, against 5.3 K in mean field. That state isn't the collinear order that was calculated. Couplings from small turns may not hold so far from the calculated order, so they suggest only that turning some spins would lower it. In one direction the order has next to no stiffness, so the Monte Carlo's figure depends much on the shape of the sample that was simulated, and isn't given as a value. The Curie–Weiss temperature is −12 K.", "The remaining notes are on the crystal's structure and ground state.", "Its volume ends 6% larger and its cell's c ends 9% longer than in the measured structure from which it began, which is beyond the usual error.", "Learned potentials relaxed some other structures of this formula and put them higher, and DFT didn't calculate them, so one may still be lower.", "The magnetic order is undecided, since the lowest states are too close to rank with confidence. DFT often gives a metal weak moments that the real one lacks, so this one's may not be real.", "Spin–orbit coupling takes the ground state's density of states at the Fermi level from 1.56 to 2.17 per eV per atom. So large a change may come from a sharp peak, and is then unreliable.", "Spin–orbit coupling takes the ground state's largest spin moment from 0.41 to 0.26 μB."]}, "run_times": {"this_property": ["r²SCAN single point (12 atoms, 98 k-points, spin-polarised, light settings): 36 s on 4 vCPUs (AMD EPYC).", "r²SCAN single point with exchange couplings (12 atoms, 576 k-points, spin-polarised): 17 min on 16 vCPUs (AMD EPYC).", "UppASD, classical Heisenberg Monte Carlo temperature scan with the model's ground state (4 spins and 396 couplings per cell, supercells of some thousands of spins): 64 s on 16 vCPUs (Intel Xeon).", "Together these used 4.9 vCPU-hours."]}}